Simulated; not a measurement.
{"material": "Pnma Fe₃C(011) on Pnnm NiSb₂(010)", "family": "joints between two conductors", "design": {"substrate": "NiSb2", "film": "Fe3C", "fit": 1}, "method": "One abrupt interface between two stoichiometric slabs in vacuum, at 0 K, with the film strained to the substrate. Indices are on the axes of each space group's standard setting. Each crystal was relaxed beforehand in r²SCAN+rVV10 in VASP. The learned potential PET-MAD ranked its faces and endings, and with D3 chose the arrangement, and but for magnetic metals and some other magnets set the film's thinning and inner displacements and each slab's far face, which DFT holds as they are. r²SCAN+rVV10 in our DFT code (PAW, 480 eV, dipole correction) relaxed up to 6 Å on each side of the interface, and the same atoms of each slab alone, for up to three pairs of endings. The values are those of the pair with the highest work of separation less the cost of its two cuts, which is the potential's less what the bare slabs gain in DFT.", "check_against_measurements": {"summary": "The works were compared with published values for 30 pairs. The 6 pairs of solid elements, whose values rest on estimated surface energies, were 0.27 J/m² off (root mean square), but the 24 of a metal on a carbide, nitride or boride, mostly measured as liquid drops and then raised by 28% (the median by which the solid metals' calculated surface energies exceed their liquids' measured surface tensions), were 1.3 J/m² too high on average, and their differences hardly beat predicting none (1.15 against 1.26 J/m²). The work functions of 41 faces, nearly all of elements, were 0.31 eV off, and 0.11 eV too low on average. Works between other compounds, and the distance, are unchecked. About a fifth of the library was added after this comparison: most of its magnets, ordered alloys and semimetals, every crystal of over 24 atoms, and those with Pr, Nd or a noble gas.", "properties": {"work of separation": {"bar": "missed, with an error in a change of 1.18 J/m², against a bar of 0.45 and 1.44 for predicting no change", "least_change_taken_as_resolved": "1.45 J/m²"}, "contact potential": {"bar": "missed, with an error in a change of 0.41 eV, against a bar of 0.30 and 0.82 for predicting no change", "least_change_taken_as_resolved": "0.45 eV"}}}, "warnings": ["r²SCAN often makes a magnetic metal's moments too large, as it may Fe₃C's.", "Nothing tests how far the two crystals would react in time, or whether this interface could be grown. Other faces, endings or oxygen contents can give very different values."], "caution": "Some of these results are doubtful; see the notes after them.", "substrate": {"formula": "NiSb2", "space_group": "Pnnm", "lattice_lengths_A": [5.172, 6.294, 3.848], "face": "(010)", "cells_in_the_ending": 1, "outer_planes_before_relaxing": "Sb, Ni at 0.9 Å, Sb at 1.8 Å", "on_the_relaxed_bare_face": "each element's outermost atom lies at a depth of 0.0 Å for Sb and 1.1 Å for Ni", "bare_work_function_eV": 4.69}, "film": {"formula": "Fe3C", "space_group": "Pnma", "lattice_lengths_A": [5.168, 6.52, 4.538], "face": "(011)", "cells_in_the_ending": 1, "outer_planes_before_relaxing": "Fe₂, C₂ at 0.3 Å, Fe₂ at 0.7 Å, Fe₂ at 1.2 Å", "on_the_relaxed_bare_face": "each element's outermost atom lies at a depth of 0.0 Å for Fe and 0.4 Å for C", "note": "The lattice lengths are the unstrained crystal's, and the bare levels the strained film's.", "bare_work_function_eV": 3.99}, "fit": "1 cell of Fe₃C(011) on 2 of NiSb₂(010), with [100] along [100], in 39.8 Å² and 88 atoms; the film is strained by +0.1% and −3.1% in the plane and +1.7% along its normal", "values": {"work_of_separation_J_per_m2": 2.38, "shortest_distance_across_A": 2.48, "contact_potential_eV": -0.7}, "standard_errors": {}, "definitions": {"work_of_separation_J_per_m2": "The energy to part the interface into two relaxed slabs, with the film still strained.", "shortest_distance_across_A": "The shortest distance between an atom of the substrate and one of the film.", "contact_potential_eV": "The film's work function less the substrate's, on the bare faces that join."}, "search": ["the learned potential PET-MAD, with D3's dispersion, relaxed 32 placings, and has a work of separation of 3.07 J/m² for this one", "NiSb₂ ends, before relaxing and in one cell of its face, in Sb, Ni at 0.9 Å, Sb at 1.8 Å", "Fe₃C ends, before relaxing and in one cell of its face, in Fe₂, C₂ at 0.3 Å, Fe₂ at 0.7 Å, Fe₂ at 1.2 Å", "the potential has no spin, and was given Cr in place of Fe", "in the search, magnetic Fe₃C kept its bulk's structure throughout"], "other_endings": [], "bonding": "shortest distance across 2.48 Å (Fe–Ni, the film's atom first); contacts within 1.17 times their covalent radii and 0.7 Å of both atoms' shortest: Fe–Ni 7.5 per nm² at 2.48–2.69 Å, Fe–Sb 27.6 per nm² at 2.61–3.17 Å", "magnetism": ["bulk Fe₃C is ferromagnetic, with 2.4 to 2.5 µB on Fe and 7.0 µB for each formula unit, which came lowest from 7 collinear starts in VASP's r²SCAN before it was relaxed, by 139 meV for each magnetic atom; longer and non-collinear orders weren't tried, and the real crystal's may differ", "in our DFT code's spheres, which differ from VASP's, its magnetic atoms nearest the interface have 2.3 to 2.7 µB on Fe, against 2.8 µB on Fe at the bare face; inside the slab they have 2.2 to 2.5 µB on Fe", "with spins started as in the bulk, the joined cell has 114.9 µB, and its parts 117.2"], "moments_of_the_structures_atoms_bohr_magnetons": [0.0, 0.0, -0.0, -0.0, 0.01, 0.01, -0.01, 0.03, -0.01, 0.01, 0.05, -0.02, 0.0, 0.0, 0.0, -0.0, 0.01, 0.0, -0.0, 0.03, -0.01, 0.0, 0.06, -0.03, 2.82, 2.82, -0.13, -0.13, 2.75, 2.75, 2.48, 2.48, 2.43, 2.43, 2.34, 2.34, -0.16, -0.16, 2.22, 2.22, 2.23, 2.23, -0.16, -0.16, 2.32, 2.31, 2.47, 2.47, 2.46, 2.46, 2.33, 2.33, -0.16, -0.16, 2.22, 2.22, 2.21, 2.21, -0.16, -0.16, 2.34, 2.35, 2.47, 2.5, 2.46, 2.45, 2.36, 2.31, -0.16, -0.16, 2.25, 2.21, 2.26, 2.25, -0.17, -0.17, 2.19, 2.3, 2.4, 2.35, 2.2, 2.37, 2.31, 2.27, -0.19, -0.18, 2.65, 2.68], "structure": {"cell_A": [[0.0, 5.172, 0.0], [-7.696, 0.0, 0.0], [0.0, 0.0, 40.32]], "symbols": "Sb Ni Sb Sb Ni Sb Sb Ni Sb Sb Ni Sb Sb Ni Sb Sb Ni Sb Sb Ni Sb Sb Ni Sb Fe Fe C C Fe Fe Fe Fe Fe Fe Fe Fe C C Fe Fe Fe Fe C C Fe Fe Fe Fe Fe Fe Fe Fe C C Fe Fe Fe Fe C C Fe Fe Fe Fe Fe Fe Fe Fe C C Fe Fe Fe Fe C C Fe Fe Fe Fe Fe Fe Fe Fe C C Fe Fe", "substrate_atoms": 24, "positions_from_the_learned_potential_A": [[-3.85, 3.72, 6.79], [-1.93, 2.54, 7.89], [-3.85, 0.97, 8.42], [-1.92, 3.74, 10.01], [-3.85, 0.01, 10.86], [-1.92, 1.45, 11.73], [-3.84, 4.02, 13.11], [-1.93, 2.59, 14.03], [-3.84, 1.1, 14.87], [-1.89, 3.68, 16.35], [-3.83, 5.05, 17.12], [-1.88, 1.19, 18.05], [-0.0, 3.72, 6.79], [-5.77, 2.54, 7.89], [-0.0, 0.97, 8.42], [-5.77, 3.74, 10.01], [-0.0, 0.01, 10.86], [-5.77, 1.45, 11.73], [-0.01, 4.03, 13.1], [-5.77, 2.58, 14.0], [-7.69, 1.15, 14.81], [-5.76, 3.71, 16.25], [-7.61, 0.03, 17.05], [-5.67, 1.44, 17.98], [-0.33, 0.72, 33.53], [-4.18, 1.49, 33.53], [-2.51, 0.46, 33.21], [-6.36, 1.75, 33.21], [-7.58, 3.3, 32.87], [-3.74, 4.08, 32.87], [-1.94, 2.2, 32.35], [-5.79, 0.01, 32.35], [-5.35, 2.59, 31.69], [-1.5, 4.78, 31.69], [-7.4, 1.49, 31.18], [-3.56, 0.72, 31.18], [-4.79, 4.33, 30.84], [-0.94, 3.04, 30.84], [-6.96, 4.08, 30.51], [-3.12, 3.3, 30.51], [-5.51, 0.72, 29.75], [-1.66, 1.49, 29.75], [-7.69, 0.46, 29.42], [-3.84, 1.75, 29.42], [-5.07, 3.3, 29.08], [-1.22, 4.08, 29.08], [-7.12, 2.2, 28.57], [-3.28, 0.01, 28.57], [-2.84, 2.59, 27.91], [-6.69, 4.78, 27.91], [-4.89, 1.49, 27.39], [-1.04, 0.72, 27.39], [-2.27, 4.33, 27.05], [-6.12, 3.04, 27.05], [-4.45, 4.08, 26.73], [-0.6, 3.3, 26.73], [-3.0, 0.72, 25.96], [-6.85, 1.49, 25.96], [-5.18, 0.46, 25.63], [-1.33, 1.75, 25.63], [-2.56, 3.3, 25.3], [-6.41, 4.08, 25.3], [-4.61, 2.2, 24.78], [-0.77, 0.01, 24.78], [-0.33, 2.59, 24.12], [-4.18, 4.78, 24.12], [-2.38, 1.49, 23.6], [-6.23, 0.72, 23.6], [-7.46, 4.33, 23.27], [-3.61, 3.04, 23.27], [-1.94, 4.08, 22.94], [-5.79, 3.3, 22.94], [-0.49, 0.72, 22.17], [-4.34, 1.49, 22.17], [-2.67, 0.46, 21.85], [-6.52, 1.75, 21.85], [-0.05, 3.3, 21.51], [-3.9, 4.08, 21.51], [-2.1, 2.2, 20.99], [-5.95, 0.01, 20.99], [-5.51, 2.59, 20.33], [-1.66, 4.78, 20.33], [-7.56, 1.49, 19.81], [-3.72, 0.72, 19.81], [-4.95, 4.33, 19.48], [-1.1, 3.04, 19.48], [-7.12, 4.08, 19.15], [-3.28, 3.3, 19.15]], "relaxed_positions_A": [[-3.85, 3.72, 6.79], [-1.93, 2.54, 7.89], [-3.85, 0.97, 8.42], [-1.92, 3.74, 10.01], [-3.85, 0.01, 10.86], [-1.92, 1.45, 11.73], [-3.85, 4.07, 13.11], [-1.93, 2.63, 13.99], [-3.85, 1.18, 14.85], [-1.91, 3.72, 16.3], [-3.86, 5.13, 17.05], [-1.96, 1.27, 18.04], [-0.0, 3.72, 6.79], [-5.77, 2.54, 7.89], [-0.0, 0.97, 8.42], [-5.77, 3.74, 10.01], [-0.0, 0.01, 10.86], [-5.77, 1.45, 11.73], [-0.01, 4.07, 13.1], [-5.78, 2.62, 13.97], [-7.7, 1.19, 14.82], [-5.79, 3.77, 16.22], [-7.68, 0.04, 17.05], [-5.78, 1.47, 17.94], [-0.26, 0.71, 33.61], [-4.11, 1.48, 33.61], [-2.44, 0.45, 33.28], [-6.29, 1.74, 33.28], [-7.52, 3.29, 32.94], [-3.67, 4.07, 32.94], [-1.87, 2.19, 32.42], [-5.72, -0.0, 32.42], [-5.28, 2.58, 31.77], [-1.44, 4.77, 31.77], [-7.34, 1.48, 31.25], [-3.49, 0.71, 31.25], [-4.72, 4.32, 30.91], [-0.87, 3.03, 30.91], [-6.9, 4.07, 30.59], [-3.05, 3.29, 30.59], [-5.44, 0.71, 29.82], [-1.6, 1.48, 29.82], [-7.62, 0.45, 29.49], [-3.78, 1.74, 29.49], [-5.01, 3.29, 29.16], [-1.16, 4.07, 29.16], [-7.06, 2.19, 28.64], [-3.21, -0.0, 28.64], [-2.77, 2.58, 27.98], [-6.62, 4.77, 27.98], [-4.82, 1.48, 27.46], [-0.98, 0.71, 27.46], [-2.21, 4.32, 27.13], [-6.05, 3.03, 27.13], [-4.39, 4.07, 26.8], [-0.54, 3.29, 26.8], [-2.93, 0.71, 26.03], [-6.78, 1.48, 26.03], [-5.11, 0.45, 25.7], [-1.26, 1.74, 25.7], [-2.49, 3.29, 25.37], [-6.34, 4.07, 25.37], [-4.55, 2.19, 24.85], [-0.7, -0.0, 24.85], [-0.24, 2.59, 24.21], [-4.09, 4.77, 24.21], [-2.32, 1.49, 23.66], [-6.18, 0.7, 23.66], [-7.43, 4.32, 23.28], [-3.6, 3.04, 23.3], [-1.87, 4.04, 22.97], [-5.71, 3.3, 22.98], [-0.48, 0.74, 22.22], [-4.29, 1.44, 22.23], [-2.57, 0.45, 21.96], [-6.43, 1.74, 21.97], [-0.02, 3.21, 21.56], [-3.85, 4.11, 21.55], [-2.26, 2.14, 20.86], [-6.05, 0.0, 21.0], [-5.46, 2.51, 20.39], [-1.65, 4.8, 20.36], [-7.68, 1.39, 19.74], [-3.95, 0.7, 19.64], [-4.93, 4.22, 19.77], [-0.99, 3.09, 19.74], [-7.1, 4.04, 19.16], [-3.28, 3.48, 19.01]], "largest_force_eV_per_A": 0.072}, "notes_on_the_results": {"warnings": ["The crystals have begun to react or mix, and the values include that. These atoms have lost at least half of their shortest bonds to their own crystal, and are bonded to the other: 1 Fe of Fe₃C (from C to Sb)."]}, "run_times": ["structure search with the learned potential PET-MAD and D3 (88 atoms): 138 s on 16 vCPUs (Intel Xeon).", "r²SCAN+rVV10 relaxation of a slab in our DFT code, 3 runs (24 to 88 atoms): 67 to 1,365 s each on 16 vCPUs (Intel Xeon).", "r²SCAN+rVV10 single point of a slab in our DFT code, 3 runs (24 to 88 atoms): 48 to 633 s each on 16 vCPUs (Intel Xeon)."]}